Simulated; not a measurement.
{"title": "CCl₄ breaking its C–Cl bond, on bare TiN(100)", "sort": "an etchant's dissociation", "process": "chemical etching, by neutral molecules or atoms in a vacuum, with no ions, light or solvent", "equation": "the surface + CCl₄(g) → CCl₃ (on 2 Ti) + Cl (on 1 Ti), where the CCl₃ is held only through its Cl, with no bond from its C to the surface", "notation": "A star marks an atom that is bound to the rest of the solid, a dot a dangling bond, and (g) one molecule or atom in the gas.", "surface": "bare TiN(100).", "molecules": ["CCl₄, carbon tetrachloride"], "series": [{"series": "A molecule breaks one of its bonds on a bare surface (the surface: bare TiN(100))", "what_changes": "the etchant", "here": "CCl₄"}, {"series": "A molecule breaks one of its bonds on a bare surface (the etchant: CCl₄)", "what_changes": "the surface and its site", "here": "bare TiN(100)"}], "method": {"slab": "The slab was cut from the bulk crystal, with 4 atomic layers. The lowest 2 are held at the bulk's places. For this record DFT relaxed all but the 52 held atoms of the slab's 104 (Ti₅₂N₅₂), in a periodic cell of 10.77 by 10.77 Å at 90° (1.16 nm²) that is 25 Å high.", "dft": "Plane-wave PAW DFT, with a cutoff of 510 eV (around which the plane waves fade out), a 3×3 mesh of k-points centred on Γ, Gaussian smearing of 0.2 eV and a dipole correction. Each gas is one molecule in a box, at the same cutoff. Structures were converged on r²SCAN+rVV10's own forces, to 0.03 eV/Å unless a doubt says otherwise, by our optimiser, in which a learned potential only chooses the next point. Each energy is then a single point with a search for lower electronic states, magnetic ones included. The values in rev-vdW-DF2 and RPBE are such single points on r²SCAN+rVV10's structures, and not those methods' own minima or saddles. RPBE has no dispersion term, so can put a state that dispersion binds, as it does a large adsorbed molecule, far too high.", "search": "Paths were searched with the potential PET-MAD (PET-MAD-S 1.6, learned from r²SCAN without spin), with D3(BJ) added. From 3 choices of reacting atoms it relaxed 107 poses with the bonds half made, tried to climb from 13 of them to saddles, and drove the bonds from 10 other starts, and found 11 paths, repeats included. The choices were of these sorts: with only Cl drawn to Ti; with Cl drawn to Ti and C to N; with Cl drawn to Ti and C to Ti. One of the lowest paths was then tried in DFT. A lower path, or another reaction altogether, may exist. Any barrier between the gas and the path's start wasn't searched for in DFT. Beside those counts, a second search from 30 new starts, with another learned potential, offered DFT no further path. The lowest product was sought from poses of the whole gas, and then by 592 relaxations in another learned potential, with the fragments set down at random sites or as in like cases' products. DFT relaxed 2 of the forms that those searches gave. The times that are listed leave out those searches' runs on the potentials.", "zero_point_terms": "They are harmonic, from the vibrations of 11 atoms at and around the reacting bonds, with all the others held."}, "known_errors": ["This sort of step hasn't been checked against measurements. Where 17 saddles from the same search were set against experiments, mostly for small molecules on silicon and metals, r²SCAN+rVV10's energy from the gas was off by 0.38 eV on average (70% of their mean size), and too low in 16. In a related check of 14 measured bonds of H, O, Cl and I atoms to metals, r²SCAN+rVV10 overbound by a mean 12% (28% in the four with a halogen), where RPBE erred by 5%.", "In a random 44 steps with a whole barrier, a harder search from another seed moved that by a mean 0.04 eV (3%), and lowered no highest saddle by over 0.05 eV, but in two it found only a barrier 0.3 or 0.5 eV (5 or 48%) higher. Of eight with a partial or stray path, it lowered one by 1.05 eV (75% of those barriers' mean). Of 11 with no barrier, it gave a saddle in one. ", "Energies are electronic ones, extrapolated to no smearing, with no zero-point, thermal or entropy terms and no spin–orbit coupling. They hold for this slab and coverage, and the slab's size wasn't varied for this case.", "In tests on other adsorbates, a slab of six layers bound them less strongly than this one, by a mean 0.09 eV in r²SCAN+rVV10 (1 to 11%)."], "doubts": ["Some of these results are doubtful; see the notes after them."], "reacting_bonds": {"mechanism_searched": "One C–Cl bond parts. The halves were drawn towards open atoms of the surface, but are free to end anywhere, or to part further.", "site_and_mechanism": "with only Cl drawn to Ti", "bonds_to_break": ["Cl106–C105"], "pairs_that_the_search_drew_together": ["Ti79–Cl106"]}, "outcome": "No barrier was found along this path. DFT followed it downhill to the reacted state. It starts 0.33 eV below the reactants apart, with the gas's nearest atom 3.6 Å from one of the surface's. The lowest product found with no other bond of the gas parted is CCl₃ (on 3 Ti) + Cl (on 1 Ti). Off the path, one of the potential's adsorbed complexes fell in DFT to CCl₂ (on 2 Ti) + 2 Cl (each on 1 Ti), for a lower reaction energy, of -4.71 eV in r²SCAN+rVV10, which includes any change in the surface's own bonds.", "values": [{"quantity": "barrier from the path's start to its end", "definition": "No saddle was found, in r²SCAN+rVV10. The other methods didn't test that.", "eV": {"r²SCAN+rVV10": 0.0}}, {"quantity": "reaction energy", "definition": "The energy of the path's end less that of the reactants apart. It's negative where the step releases energy. The product is the minimum in which this path ends, and may not be the lowest.", "eV": {"r²SCAN+rVV10": -2.96, "rev-vdW-DF2": -2.4, "RPBE": -1.44}, "agreement": "The slab's 2 methods with dispersion agree on the sign, and span 0.56 eV, or 19% of r²SCAN+rVV10's value. RPBE, without dispersion, has the same sign as r²SCAN+rVV10.", "zero_point_term_to_add_eV": {"r²SCAN+rVV10": -0.04}}, {"quantity": "reaction energy to the lowest product found", "definition": "The energy of the same bond's splitting, to the lowest product of a separate search over sites and conformers, which a learned potential proposed and DFT relaxed. No path to that product was calculated. This case's series take this value. In it C105 is bonded to Cl107, Cl108, Cl109 and Ti81; Cl106 is bonded to Ti79.", "eV": {"r²SCAN+rVV10": -4.21, "rev-vdW-DF2": -3.6, "RPBE": -2.48}, "agreement": "The slab's 2 methods with dispersion agree on the sign, and span 0.61 eV, or 14% of r²SCAN+rVV10's value. RPBE, without dispersion, has the same sign as r²SCAN+rVV10."}], "states": {"about": "All of these are r²SCAN+rVV10's, unless a key names another method. An atom's number is its place in the cell, and a bonded neighbour is any atom within about 1.3 times the sum of the covalent radii, which at a saddle can be a mere contact. Energies count from the surface before the step, with any arriving gas far away. Where a molecule has no bound empty level, its LUMO is a state of its box. A d band's centre is taken from 10 eV below the Fermi level to 5 eV above. The dipole is the whole cell's, and is positive where its positive end is on top.", "in_order": [{"state": "the surface before the step", "is": "a minimum", "bonded_neighbours_Å": {"Ti79": "N66 2.00, N104 2.12, N101 2.12, N92 2.12, N102 2.12"}, "bader_charges_e": {"Ti79": 1.84}, "work_function_eV": 2.79, "d_band_centres_from_the_fermi_level_eV": {"Ti79": 0.6}, "dipole_e_Å": -0.14}, {"state": "the arriving gas", "is": "a molecule of CCl₄", "lengths_Å": {"Cl106–C105": 1.77}, "bonded_neighbours_Å": {"C105": "Cl107 1.77, Cl108 1.77, Cl106 1.77, Cl109 1.77", "Cl106": "C105 1.77"}, "bader_charges_e": {"C105": 0.54, "Cl106": -0.13}, "homo_lumo_gap_eV": {"r²SCAN+rVV10": 5.31}}, {"state": "the path's start", "is": "no minimum, but the point from which DFT's free relaxation began, as the potential's search placed it", "energy_eV": -0.33, "lengths_Å": {"Cl106–C105": 1.8, "Ti79–Cl106": 3.92}}, {"state": "the path's end", "is": "a minimum", "energy_eV": -2.96, "lengths_Å": {"Cl106–C105": 3.12, "Ti79–Cl106": 3.79}, "bonded_neighbours_Å": {"Ti79": "N66 2.00, N101 2.10, N104 2.11, N92 2.12, N102 2.12", "C105": "Cl109 1.75, Cl107 2.03, Cl108 2.04", "Cl106": "Ti91 2.32"}, "bader_charges_e": {"Ti79": 1.87, "C105": 0.26, "Cl106": -0.65, "sum over the atoms from the gas": -1.43}, "work_function_eV": 4.47, "dipole_e_Å": -1.24, "other_bonds_since_the_reactants": "Ti87–Cl107, Ti88–Cl108 and Ti91–Cl106 formed"}]}, "structures": {"about": "Positions in Å of the reacting groups and the atoms that hold them, with the vacuum along +z. The minima and saddles are r²SCAN+rVV10's. The slab is periodic in its plane, so two bonded atoms may be printed a cell apart.", "the path's start": "N66 9.11 8.28 10.25; Ti79 9.11 8.28 12.25; Ti87 3.31 4.97 12.24; Ti88 4.97 7.46 12.24; Ti91 7.46 5.80 12.25; N92 11.19 8.70 12.39; N101 7.04 7.87 12.39; N102 8.70 10.36 12.39; N104 9.53 6.21 12.40; C105 7.44 7.01 17.18; Cl106 8.61 6.77 15.83; Cl107 6.55 5.50 17.46; Cl108 6.30 8.30 16.73; Cl109 8.31 7.47 18.66", "the path's end": "N66 9.11 8.28 10.24; Ti79 9.12 8.28 12.24; Ti87 3.29 4.96 12.34; Ti88 4.98 7.44 12.36; Ti91 7.48 5.80 12.49; N92 11.19 8.70 12.38; N101 7.05 7.88 12.34; N102 8.70 10.36 12.38; N104 9.56 6.22 12.29; C105 4.83 5.52 15.43; Cl106 7.87 5.76 14.78; Cl107 2.95 5.01 14.85; Cl108 4.83 7.48 14.86; Cl109 4.71 5.61 17.17"}, "notes_on_the_results": {"doubts": ["The program warned of the electronic state or energy of the path's start (density in vacuum)."]}, "run_times": ["search for the step's paths with the learned potential PET-MAD and D3(BJ) (109 atoms): 1,673 s on 16 vCPUs (AMD EPYC).", "starts for a second search with the learned potential PET-MAD and D3(BJ) (109 atoms): 339 s on 8 vCPUs (AMD EPYC).", "searches for saddles and their ends with a learned potential, and not DFT (109 atoms): 15 s on one shared H100.", "r²SCAN+rVV10 relaxation, with the learned potential PET-MAD choosing the steps, 5 runs (104 to 109 atoms): 266 to 1,533 s each on 16 vCPUs (AMD EPYC, AMD EPYC 9755, Intel Xeon, Intel Xeon Platinum 8488C).", "r²SCAN+rVV10 single point, with a search for lower electronic states, 7 runs (104 to 109 atoms): 682 to 3,817 s each on 16 vCPUs (AMD EPYC, AMD EPYC 9755, Intel Xeon, Intel Xeon Platinum 8488C).", "r²SCAN+rVV10 relaxation of a molecule in the DFT code, with the learned potential PET-MAD choosing the steps (5 atoms): 13 s on 8 vCPUs (AMD EPYC).", "r²SCAN+rVV10 single point of a molecule in the DFT code, with a search for lower electronic states (5 atoms): 16 s on 8 vCPUs (AMD EPYC).", "r²SCAN+rVV10 search for saddles and their ends in the DFT code, with the learned potential PET-MAD choosing the steps (109 atoms): 1,107 s on 16 vCPUs (Intel Xeon).", "rev-vdW-DF2 single point, with a search for lower electronic states, 3 runs (104 to 109 atoms): 516 to 718 s each on 16 vCPUs (AMD EPYC, Intel Xeon Platinum 8488C).", "RPBE single point, with a search for lower electronic states, 3 runs (104 to 109 atoms): 537 to 1,055 s each on 16 vCPUs (AMD EPYC 9755, Intel Xeon).", "rev-vdW-DF2 single point of a molecule in the DFT code, with a search for lower electronic states (5 atoms): 15 s on 8 vCPUs (AMD EPYC).", "RPBE single point of a molecule in the DFT code, with a search for lower electronic states (5 atoms): 16 s on 8 vCPUs (Intel Xeon).", "r²SCAN+rVV10 force constants by finite differences in the DFT code, 2 runs (104 to 109 atoms): 1,689 to 4,130 s each on 16 vCPUs (Intel Xeon).", "r²SCAN+rVV10 force constants by finite differences in the DFT code (5 atoms): 65 s on 8 vCPUs (AMD EPYC)."]}